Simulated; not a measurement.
{"step": "CF3C(O)CC(CF3)O* → CF2C(O)CC(CF3)O* + F*", "face": "Cu(111)", "about": "Part of a network of reactions for the thermal atomic layer deposition of Cu on itself. The slab was cut from the crystal at rev-vdW-DF2's lattice (a = 3.608 Å), and is 6.2 Å thick, with its lowest 50% of atoms held. In rev-vdW-DF2's tests of this slab with Cl, CO and an adatom, a finer k-mesh than the energies' moved an energy of adsorption by up to 0.02 eV (1.4%), a wider cell (where the site was the same) by 0.03 eV (2.2%), and more held layers by 0.04 eV (3.0%), where the percentages are of those energies' mean size.", "method": "Plane-wave PAW DFT in our DFT code. rev-vdW-DF2 made the structures and vibrations, from starts that learned potentials proposed, and r²SCAN+rVV10, optB88-vdW and RPBE are single points on those structures. optB88-vdW is close kin to rev-vdW-DF2, so their agreement shows little, and RPBE has no dispersion, so it binds large fragments too weakly. A star marks what is adsorbed. Each fragment is alone in its cell on a clean face, where a film that grows is crowded and rough. Energies are electronic, with no zero-point energy unless they say so. The slab is Cu100, with its lowest 50 atoms held, in a cell of 1.41 nm² by 25 Å, with a dipole correction. Its k-mesh is 2×2 shifted for structures and 3×3 shifted for energies, which are extrapolated from a Gaussian smearing of 0.2 eV. Each energy had a search for lower electronic states. rev-vdW-DF2's also tested for a magnet, and the other methods have spin only where it found one. Wavenumbers are with the slab held still, so by the reduced mass the stretch of a bond to one of its atoms is too low, by up to about half where that atom is much the lighter. Reactants and products are each at their lowest found, and apart, from runs that aren't among those timed here. Atoms count as bonded within 1.22 times the sum of their covalent radii plus 0.1 Å, and hollows of different stacking aren't told apart.", "search": "The learned potential PET-MAD began 18 scans and 40 guesses with the bonds half made, and refined the lowest, which it also tried at 24 other places. Another learned potential climbed from 32 copies of the lowest tops. DFT tried 4 of the lowest paths, and a lower one may exist. Moves between sites and conformers are taken to be faster than the step. One calculator jumped between all these structures, which is the likely cause of any warning on its trajectory's energy.", "known_errors": ["Against 15 barriers of small molecules on Ru, Rh, Ir and NiAl, derived from measurements (three are those of functionals that match molecular beams, one of them RPBE), the mean absolute error was 0.41 eV (46% of the mean size) in rev-vdW-DF2, 0.50 (55%) in r²SCAN+rVV10, 0.35 (39%) in optB88-vdW and 0.16 (18%) in RPBE. On average rev-vdW-DF2 put the 7 from the gas 0.56 eV (77%) too low, the 5 splittings on the surface 0.29 eV (31%) too low and the 3 recombinations 0.28 eV (22%) too high. In rev-vdW-DF2, 29 differences between them of over 0.2 eV (0.87 on average) were 58% off, and 86% had the right sign. So rev-vdW-DF2 missed our pass mark (0.2 eV and 25%, with differences under 50% off and 85% right in sign). RPBE met it. Trends between faces are barely tested. No measured case had a halogen, a precursor or a large ligand, or was on Mo or a silicide.", "A random 162 steps were searched again on PET-MAD alone, about three times as hard and from another seed. In rev-vdW-DF2 its top was over 0.1 eV lower (about 14% of a typical barrier) in 24, and that much higher in 11. Only 10 of the lower ones were converged saddles that lead to the products, and those were at most 0.5 eV lower.", "As a test of the program alone, VASP made r²SCAN+rVV10 single points on the same structures for 1099 steps of smaller fragments without spin. Its barriers differed from our DFT code's by a mean 0.004 eV (0.6% of their mean size), and by at most 0.03."], "outcome": "The top is a saddle that was converged on DFT's forces, with a negative curvature along its mode. DFT relaxations from its two sides gave the structures before and after it. Those could stop at 0.05 eV/Å, so either may be a shelf and no true minimum.", "top_above_the_reactants_eV": {"rev-vdW-DF2": 0.94, "r²SCAN+rVV10": 0.93, "optB88-vdW": 0.91, "RPBE": 1.16, "range": "0.25 eV, 25% of their mean size (0.03 eV without RPBE)"}, "reaction_energy_eV": {"rev-vdW-DF2": 0.59, "r²SCAN+rVV10": 0.36, "optB88-vdW": 0.58, "RPBE": 0.94, "range": "0.58 eV, 94% of their mean size (0.23 eV without RPBE)", "signs": "agree"}, "rates": {"about": "By transition-state theory, at kT/h over the highest in free energy of the top and the two sides, with no tunnelling, diffusion or count of equivalent paths. Where two fragments meet, a constant is per site, and is to be multiplied by both coverages. The adsorbate's atoms vibrate harmonically on a rigid slab, with imaginary modes and those under 50 cm⁻¹ raised to that, which understates the entropy of what is loosely bound.", "°C": [200, 300, 400], "forward": {"rev-vdW-DF2_zero_point_change_to_the_top_eV": -0.07, "rev-vdW-DF2_prefactor_over_the_top_at_300_°C_per_s": "7.7e+12", "log10_rate_constant_per_s": {"rev-vdW-DF2": [3.6, 5.3, 6.5], "r²SCAN+rVV10": [3.6, 5.3, 6.5], "optB88-vdW": [3.9, 5.5, 6.7], "RPBE": [1.2, 3.3, 4.8], "range": [2.7, 2.2, 1.9], "range_without_RPBE": [0.3, 0.2, 0.2]}}, "backward": {"rev-vdW-DF2_zero_point_change_to_the_top_eV": 0.02, "rev-vdW-DF2_prefactor_over_the_top_at_300_°C_per_s": "4.4e+12", "log10_rate_constant_per_s": {"rev-vdW-DF2": [8.7, 9.4, 9.8], "r²SCAN+rVV10": [6.3, 7.4, 8.2], "optB88-vdW": [8.9, 9.6, 10.0], "RPBE": [10.0, 10.4, 10.8], "range": [3.7, 3.0, 2.6], "range_without_RPBE": [2.6, 2.2, 1.8]}}}, "in_rev-vdW-DF2": {"apart": {"CF3C(O)CC(CF3)O*": "O to 1 Cu (×2); C to 2 Cu", "F*": "F to 3 Cu", "CF2C(O)CC(CF3)O*": "O to 1 Cu (×2); C to 1 Cu (×2); C to 2 Cu"}, "along_the_path": {"before": {"eV_against_the_top_on_the_structures_mesh": -0.93, "parting_C10–F12_Å": 1.36, "bonded": "O to 1 Cu (×2); C to 2 Cu"}, "top": {"eV_against_the_top_on_the_structures_mesh": 0.0, "parting_C10–F12_Å": 1.98, "bonded": "O to 1 Cu (×2); C to 2 Cu; F to 2 Cu"}, "after": {"eV_against_the_top_on_the_structures_mesh": -0.19, "parting_C10–F12_Å": 3.05, "bonded": "O to 2 Cu; C to 2 Cu; O to 1 Cu; F to 3 Cu"}}, "at_the_top": {"bonds_to_the_slab_Å": {"O1–Cu(s)": [1.97], "C3–Cu(s)": [2.08, 2.1], "O5–Cu(s)": [2.0], "F12–Cu(s)": [2.12, 2.22]}, "own_bonds_Å": {"O1–C2": 1.29, "C2–C3": 1.43, "C3–C4": 1.41, "C4–O5": 1.27, "C4–C6": 1.55, "C6–F7": 1.35, "C6–F8": 1.35, "C6–F9": 1.36, "C2–C10": 1.45, "C10–F11": 1.31, "C10–F13": 1.3}, "bader_charge_e": -1.45, "bader_charges_e": {"O1": -1.09, "C2": 0.81, "C3": -0.32, "C4": 0.81, "O5": -1.1, "C6": 1.75, "F7": -0.62, "F8": -0.62, "F9": -0.63, "C10": 1.43, "F11": -0.62, "F12": -0.64, "F13": -0.61}, "work_function_eV": {"clean": 5.04, "with_it": 5.29}, "d_band_centre_of_the_bonded_atoms_when_clean_eV": -2.45, "largest_move_of_a_slab_atom_Å": 0.16, "wavenumbers_cm-1": "297i 28 43 53 56 86 97 112 127 136 158 195 219 236 258 294 338 402 440 454 478 492 537 559 609 656 671 702 745 862 1082 1086 1105 1181 1280 1305 1314 1410 1453", "structure_Å": "O1 0.00 0.00 1.91; C2 0.24 1.20 2.32; C3 -0.32 2.39 1.76; C4 -0.60 3.56 2.48; O5 -0.67 4.73 1.98; C6 -1.06 3.54 3.96; F7 -0.33 4.39 4.70; F8 -2.36 3.92 4.03; F9 -0.98 2.31 4.53; C10 1.40 1.30 3.19; F11 1.79 2.43 3.72; F12 2.76 1.13 1.77; F13 1.79 0.27 3.89; Cu(s) -0.46 0.00 0.00; Cu(s) 0.83 2.47 0.02; Cu(s) -1.66 2.31 0.15; Cu(s) -0.40 4.71 0.00; Cu(s) 2.17 0.10 0.02; Cu(s) 3.43 2.38 0.06"}}, "notes": ["Whatever has over nine atoms other than H is in a wider cell than the rest. Each energy is taken against its own cell's clean slab."], "run_times": ["a search for a fragment's poses with the learned potential PET-MAD (113 atoms): 2,106 s on 16 vCPUs (Intel Xeon).", "a search for a step's saddles with the learned potential PET-MAD (113 atoms): 2,800 s on 16 vCPUs (Intel Xeon).", "rev-vdW-DF2 search for a saddle and its ends in our DFT code, with the learned potential PET-MAD choosing the steps, 2 runs (113 atoms): 2,305 to 2,597 s each on 16 vCPUs (Intel Xeon).", "rev-vdW-DF2 relaxation of a slab in our DFT code (100 atoms): 52 s on 16 vCPUs (AMD EPYC).", "rev-vdW-DF2 single point on a slab in our DFT code, with a search for lower electronic states, 3 runs (100 to 113 atoms): 39 to 1,069 s each on 16 vCPUs (AMD EPYC, Intel Xeon).", "r²SCAN+rVV10 single point on a slab in our DFT code, with a search for lower electronic states, 2 runs (100 to 113 atoms): 264 to 313 s each on 16 vCPUs (AMD EPYC).", "optB88-vdW single point on a slab in our DFT code, with a search for lower electronic states, 2 runs (100 to 113 atoms): 104 to 194 s each on 16 vCPUs (AMD EPYC, Intel Xeon).", "RPBE single point on a slab in our DFT code, with a search for lower electronic states, 2 runs (100 to 113 atoms): 118 to 209 s each on 16 vCPUs (Intel Xeon).", "searches for saddles and their ends with a learned potential, and not DFT (113 atoms): 17 s on one shared H100.", "rev-vdW-DF2 force constants of an adsorbate by finite differences in our DFT code, 3 runs (113 atoms): 760 to 2,045 s each on 16 vCPUs (AMD EPYC, Intel Xeon)."]}